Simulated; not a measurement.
{"formula": "Y6Mg2ON", "space_group": "Fm-3m", "property": "electric field gradients and quadrupole couplings", "method": {"name": "r²SCAN", "program": "dft", "known_error": "In our tests on 74 crystals, 83 quadrupole couplings of various elements lay typically 10% from the measured ones, and within 25% four times in five, though small ones can be far off."}, "notes": ["The gradients are for atoms at rest. Vzz is the tensor's principal value of largest size."], "values": {"sites": {"Y": {"Vzz_1e21_V_per_m2": -6.83, "asymmetry": 0.0, "Vzz_axis": "along ⟨100⟩ (along its bonds to N and O)"}, "Mg": {"Vzz_1e21_V_per_m2": 0.0}, "O": {"Vzz_1e21_V_per_m2": 0.0}, "N": {"Vzz_1e21_V_per_m2": 0.0}}}, "structure": {"cell": {"a": 9.719}, "sites": [["Y", "24e", 0.2522, 0, 0], ["Mg", "8c", 0.25, 0.25, 0.25], ["O", "4a", 0, 0, 0], ["N", "4b", 0.5, 0.5, 0.5]], "relaxed_in": "r²SCAN", "starting_structure": "a calculated one from the Alexandria database"}, "ground_state": {"method": "r²SCAN", "program": "dft", "energy_above_hull_meV_per_atom": 9, "magnetic_order": "none"}, "notes_on_the_results": {"notes": ["Among the atoms of Y, Vzz lies along 3 different directions."]}, "run_times": {"this_property": ["r²SCAN single point with electric field gradients (10 atoms, 12×12×12 k-mesh): 7 s on 16 vCPUs (AMD EPYC).", "r²SCAN single point with electric field gradients (10 atoms, 1,024 k-points): 14 s on 4 vCPUs (AMD EPYC).", "Together these used 2.8 vCPU-minutes."]}}